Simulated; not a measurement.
{"formula": "Cs4Au2BiAs", "space_group": "Amm2", "property": "relaxed structure and formation energy", "method": {"name": "r²SCAN+rVV10", "program": "our DFT code"}, "notes": ["A learned potential took the relaxation's first steps, and DFT finished it. No distortion of lower symmetry was looked for, except any that an order of spins or orbitals brings, so the crystal may be unstable against one.", "The values with spin–orbit coupling rest on a further run, with no atom moved. All the others leave it out. In our tests on six compounds, our DFT code and VASP differed by 0.01 eV per atom on average in the coupling's effect on the formation energy.", "The hull is built from a list of measured and predicted phases of these elements, in the same method. Most of those were relaxed by a learned potential and then loosely by DFT, which in a few left the potential's cell as it was.", "In our tests the cohesive energies of 22 transition metals missed by 0.4 eV per atom on average, and a compound carries its elements' errors in proportion.", "Without spin–orbit coupling, which lowers free atoms of Tl, Pb, Bi and Po, the cohesive energy is too high.", "A label such as Cs1 counts that element's sites, in the structure's order.", "The formation energy is relative to bcc Cs, fcc Au, rhombohedral Bi and grey As.", "Our list of phases has no other structure of this formula, so none was compared.", "With spin–orbit coupling a gap in r²SCAN+rVV10 is usually too narrow, so it needn't be nearer the real one than the gap without."], "caution": "Some of these results are doubtful; see the notes after them.", "values": {"formation_energy_eV_per_atom": -0.577, "energy_above_hull_meV_per_atom": 3, "cohesive_energy_eV_per_atom": 2.62, "band_gap_eV": 1.16, "gap_is_direct": false, "least_direct_gap_eV": 1.37, "density_g_per_cm3": 6.45, "volume_Å3_per_atom": 38.9, "magnetic_order": "none", "formation_energy_with_spin_orbit_eV_per_atom": -0.563, "band_gap_with_spin_orbit_eV": 1.05, "least_direct_gap_with_spin_orbit_eV": 1.26, "dimensions_of_bonding": 3, "is_polar": true, "nearest_neighbours_Å": {"Au–As": 2.49, "Au–Bi": 2.75, "Cs–Au": 3.61, "Cs–As": 3.72}, "neighbours": {"Cs1": "2 Au at 3.61 Å, 7 Cs at 3.72 to 4.40 Å, 2 Bi at 3.86 and 3.95 Å and 2 As at 3.97 Å", "Cs2": "2 As at 3.72 and 3.80 Å, 4 Au (2 at 3.74 and 2 at 4.19 Å), 7 Cs at 3.95 to 4.39 Å and 2 Bi at 4.08 Å", "Au": "1 As at 2.49 Å, 1 Bi at 2.75 Å (As–Au–Bi 174°), 1 Au at 3.11 Å and 2 Cs at 3.61 Å", "Bi": "2 Au at 2.75 Å (89° apart) and 8 Cs (2 at 3.86, 2 at 3.95 and 4 at 4.08 Å) [2 more Cs at 4.76 Å]", "As": "2 Au at 2.49 Å (77° apart) and 8 Cs (2 at 3.72, 2 at 3.80 and 4 at 3.97 Å)"}, "lowest_mixture_of_other_formulas": [{"formula": "Cs2AuAs", "space_group": "Cmcm", "share_of_atoms": 0.5, "formation_energy_eV_per_atom": -0.623, "structure_is_by_analogy": true}, {"formula": "Cs2AuBi", "space_group": "Cmcm", "share_of_atoms": 0.5, "formation_energy_eV_per_atom": -0.536, "structure_is_by_analogy": true}], "energy_above_that_mixture_meV_per_atom": 3}, "structure": {"cell": {"a": 6.951, "b": 11.383, "c": 7.865}, "sites": [["Cs", "4d", 0, 0.1635, 0], ["Cs", "4e", 0.5, 0.1736, 0.3402], ["Au", "4c", 0.2765, 0, 0.6923], ["Bi", "2a", 0, 0, 0.4429], ["As", "2b", 0.5, 0, 0.9397]], "relaxed_in": "r²SCAN+rVV10", "before_relaxation": {"source": "a calculated one from the Open Quantum Materials Database", "space_group": "Amm2", "cell": {"a": 7.178, "b": 11.517, "c": 7.975}, "sites": [["Cs", "4d", 0, 0.164, 0], ["Cs", "4e", 0.5, 0.1732, 0.3369], ["Au", "4c", 0.2731, 0, 0.6928], ["Bi", "2a", 0, 0, 0.4434], ["As", "2b", 0.5, 0, 0.9327]]}}, "notes_on_the_results": {"notes": ["The relaxed crystal is itself among the listed phases, one from OQMD.", "No moments survive from a start with parallel spins.", "The band gap is indirect, from Γ to the zone-boundary point k = (0, 0.5, 0.5). The least direct gap lies at Γ. Here k is in the reciprocal axes of the conventional cell.", "Spin–orbit coupling narrows the gap in r²SCAN+rVV10 little, if at all. In our tests on such compounds of Pb, Bi or Po, that gap was typically 20 to 30% narrower than HSE06's, which may itself be too wide."], "on_the_method": {"known_error": "On compounds with a large volume per atom in our tests, it missed measured formation enthalpies by 0.06 eV per atom and volumes by 1.7% on average. Its competing phases and elements may have used any of our builds. Put on one zero, their energies agreed within 0.13 meV per atom in nine of ten, but about one magnetic run in fifty ended in another state."}}, "run_times": {"relaxation_and_ground_state": ["The learned potential PET-MAD, first guess at the structure, which DFT may not use (8 atoms): 15 s on 4 vCPUs (AMD EPYC).", "Our DFT code, r²SCAN+rVV10 single point, 2 runs (8 atoms): 13 s (3×3×3 k-mesh) and 26 s (36 k-points, spin-polarised) on 4 vCPUs (Intel Xeon).", "Our DFT code, r²SCAN+rVV10 relaxation (8 atoms, 36 k-points, 7 steps): 42 s on 4 vCPUs (Intel Xeon).", "Our DFT code, r²SCAN+rVV10 relaxation (8 atoms, 144 k-points, 4 steps): 9 s on 16 vCPUs (AMD EPYC).", "Our DFT code, r²SCAN+rVV10 single point with band energies, 2 runs (8 atoms, 36 k-points): 32 s (bands at 20 k-points) and 52 s (bands at 56 k-points) on 4 vCPUs (Intel Xeon).", "Our DFT code, r²SCAN+rVV10+SOC single point with band energies, 2 runs (8 atoms, 3×3×3 k-mesh): 9 s (with a search for the band edges over many further k-points) and 10 s (bands at 11 k-points) on 16 vCPUs (AMD EPYC).", "Together these used 19 vCPU-minutes."]}}